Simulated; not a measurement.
{"formula": "MgRhAl5", "space_group": "P4/mmm", "property": "electric field gradients and quadrupole couplings", "method": {"name": "r²SCAN", "program": "dft", "known_error": "In our tests on 74 crystals, 83 quadrupole couplings of various elements lay typically 10% from the measured ones, and within 25% four times in five, though small ones can be far off."}, "notes": ["The gradients are for atoms at rest. Vzz is the tensor's principal value of largest size. A coupling is the size of eQVzz/h, for the isotope's tabulated quadrupole moment Q (Stone, IAEA, INDC(NDS)-0833, 2021). A site's number counts its element's sites in the structure's order."], "caution": "Some of these results are doubtful; see the notes after them.", "structure": {"cell": {"a": 4.236, "c": 6.563}, "sites": [["Mg", "1a", 0, 0, 0], ["Rh", "1b", 0, 0, 0.5], ["Al", "1c", 0.5, 0.5, 0], ["Al", "4i", 0, 0.5, 0.2936]], "relaxed_in": "r²SCAN", "starting_structure": "a guess, made by putting other elements into a known structure and scaling its cell"}, "values": {"sites": {"Mg": {"Vzz_1e21_V_per_m2": 0.21, "asymmetry": 0.0, "isotope": "25Mg", "quadrupole_coupling_size_MHz": 1.01, "highest_NQR_line_MHz": 0.302}, "Rh": {"Vzz_1e21_V_per_m2": 2.95, "asymmetry": 0.0}, "Al1": {"Vzz_1e21_V_per_m2": -0.79, "asymmetry": 0.0, "Vzz_axis": "along c", "isotope": "27Al", "quadrupole_coupling_size_MHz": 2.79, "highest_NQR_line_MHz": 0.838}, "Al2": {"Vzz_1e21_V_per_m2": 3.03, "asymmetry": 0.98, "isotope": "27Al", "quadrupole_coupling_size_MHz": 10.7, "highest_NQR_line_MHz": 2.85}}}, "ground_state": {"method": "r²SCAN", "program": "dft", "energy_above_hull_meV_per_atom": 45, "magnetic_order": "none"}, "notes_on_the_results": {"notes": ["By Löwdin's projections, Al1's p orbital along the axis of Vzz holds 0.82 electrons, and the two across it 0.87 each on average; Al2's p orbital along the axis of Vzz holds 0.60 electrons, and the two across it 0.82 each on average. These counts move charge from anions to cations, so they compare only between sites with like neighbours, and to about 0.03 electron. In our tests such counts followed large changes of a gradient, but not always those of about 10%.", "At Mg and Rh, a coarser mesh of k-points may change the gradient by up to a quarter, or by 0.04 × 10²¹ V/m² where it is small.", "Where the asymmetry is near 1, Vzz's sign and axis say little."]}, "run_times": {"this_property": ["r²SCAN single point with electric field gradients (7 atoms, 3,388 k-points): 10 s on 16 vCPUs (Intel Xeon).", "r²SCAN single point with electric field gradients (7 atoms, 1,536 k-points): 11 s on 4 vCPUs (AMD EPYC).", "r²SCAN single point (7 atoms, 720 k-points): 7 s on 4 vCPUs (AMD EPYC).", "Together these used 3.9 vCPU-minutes."]}}